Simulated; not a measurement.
{"formula": "EuAuSb", "space_group": "P6_3/mmc", "property": "Mössbauer parameters", "of": {"nucleus": "197Au"}, "method": {"name": "r²SCAN+rVV10", "program": "dft", "known_error": "Those of linear gold(I) were 11 to 38% too small, and those of square-planar gold(III) up to 1.9 mm/s off, most of all where the measured one is near zero. These runs use the DFT code's usual PAW data, as the ground state did."}, "notes": ["The hyperfine field rests on the calculated magnetic order, leaves out its orbital and dipolar parts, which can be as large, and isn't given as a value. It has hardly been tested at this nucleus, and may be several times off.", "Spin–orbit coupling is left out, which can move the gradients at and beside Eu, Au and Sb. In our tests it moved some heavy elements' by next to nothing, and Bi's in Bi₂Se₃ by over half.", "The gradients are those of the magnetic state, whose order, uneven filling of the orbitals or slight distortion can give a site a gradient or an asymmetry that the structure's symmetry forbids.", "The line was fitted to shifts from −1.47 to +2.45 mm/s, so one outside that range may be further off.", "The remaining notes are on the crystal's structure and ground state.", "r²SCAN can make the volume of a compound of divalent Eu 5% too small."], "caution": "The crystal's structure or ground state is in some doubt; see the notes after the results.", "structure": {"cell": {"a": 4.681, "c": 8.296}, "sites": [["Eu", "2a", 0, 0, 0], ["Au", "2c", "1/3", "2/3", 0.25], ["Sb", "2d", "1/3", "2/3", 0.75]], "relaxed_in": "r²SCAN+rVV10", "starting_structure": "a measured one from the Crystallography Open Database"}, "values": {"sites": {"Au": {"isomer_shift_mm_per_s": null, "quadrupole_splitting_mm_per_s": 3.66, "Vzz_1e21_V_per_m2": 34.5, "asymmetry": 0, "Vzz_axis": "along c", "contact_hyperfine_field_T": null}}}, "ground_state": {"method": "r²SCAN+rVV10", "program": "dft", "energy_above_hull_meV_per_atom": 0, "magnetic_order": "ferromagnetic"}, "notes_on_the_results": {"notes": ["The parameters are for atoms at rest. Velocities are for the γ ray of 77.3 keV. The splitting has the sign of eQVzz, for the ground level's tabulated quadrupole moment Q of +547 mb (Stone, IAEA, INDC(NDS)-0833, 2021).", "At Au the isomer shift comes out as +2.97 mm/s.", "At Au the calculation gives a contact hyperfine field of −14.0 T, counted as positive along the crystal's net spin moment.", "By Löwdin's projections in the DFT code, Au's d orbitals hold 9.66 electrons, and dxy + dx²−y² − (dxz + dyz)/2 − dz² is −0.07, with z along the axis of Vzz. These counts move charge from anions to cations, so they compare only between sites with like neighbours, and to about 0.03 electron. A positive imbalance makes Vzz more positive, but uneven p orbitals, which aren't counted, often outweigh it.", "The isomer shift is against a source in Pt, from the density at the nucleus by a straight line that is fitted to the measured shifts of 12 sites. It misses those by nearly a fifth of their range, so the shift isn't given as a value.", "The remaining notes are on the crystal's structure and ground state.", "r²SCAN puts europium's filled 4f states too high, which often closes a gap, and then makes its magnetic order unreliable. In that functional the crystal's electrons nearly fill whole bands, so the real one may well be a semiconductor.", "r²SCAN+rVV10 can choose the wrong magnetic order in a metal."]}, "run_times": {"this_property": ["r²SCAN+rVV10 single point with electric field gradients (6 atoms, 3,000 k-points, spin-polarised): 2.5 min on 4 vCPUs (Intel Xeon).", "r²SCAN+rVV10 single point with electric field gradients on a coarser k-mesh as a check (6 atoms, 1,568 k-points, spin-polarised): 3.2 min on 4 vCPUs (Intel Xeon).", "r²SCAN+rVV10 single point (6 atoms, 648 k-points, spin-polarised): 2.7 min on 4 vCPUs (Intel Xeon).", "Together these used 34 vCPU-minutes."]}}